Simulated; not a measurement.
{"title": "Cl₂ breaking the Si–Si dimer bond of (*Ge)(*Si)(*SiCl)SiCl, on Si(100)-(2×1), with one Cl on each dimer atom", "sort": "cleavage of a dimer bond", "process": "chemical etching, by neutral molecules or atoms in a vacuum, with no ions, light or solvent", "equation": "(*Ge)(*Si)(*SiCl)SiCl + Cl₂(g) → (*Ge)(*Si)SiCl₂ + *SiCl₂", "notation": "A star marks an atom that is bound to the rest of the solid, a dot a dangling bond, and (g) one molecule or atom in the gas.", "surface": "Si(100)-(2×1), with one Cl on each dimer atom. Ge took the place of one of the Si atoms that bind the reacting atom to the solid.", "molecules": ["Cl₂, chlorine"], "series": [{"series": "A molecule breaks one of a surface atom's bonds (the proton's relay: none; the surface: Si(100)-(2×1), with one Cl on each dimer atom; the site: 1; the bond: to *SiCl (a dimer bond); the atom's end groups: Cl; the atom's bonds to the solid: 3; the atom's replaced neighbours: 1 Ge)", "what_changes": "the etchant", "here": "Cl₂"}, {"series": "A molecule breaks one of a surface atom's bonds (the etchant: Cl₂; the proton's relay: none; the surface: Si(100)-(2×1), with one Cl on each dimer atom; the site: 1; the atom's end groups: Cl; the atom's bonds to the solid: 3; the atom's replaced neighbours: 1 Ge; the kind of bond: one to the solid)", "what_changes": "the bond", "here": "to *SiCl (a dimer bond)"}, {"series": "A molecule breaks one of a surface atom's bonds (the etchant: Cl₂; the proton's relay: none; the surface: Si(100)-(2×1), with one Cl on each dimer atom; the site: 1; the atom's end groups: Cl; the atom's bonds to the solid: 3; the kind of bond: one to the solid)", "what_changes": "the atom's replaced neighbours, and where an atom has unlike bonds the one that breaks", "here": "1 Ge, bond to *SiCl (a dimer bond)"}, {"series": "A molecule breaks one of a surface atom's bonds (the etchant: Cl₂; the proton's relay: none; the surface: Si(100)-(2×1), with one Cl on each dimer atom; the site: 1; the atom's end groups at first: Cl; the atom's replaced neighbours: 1 Ge; the kind of bond: one to the solid; the earlier steps' gas: Cl₂)", "what_changes": "the number of earlier steps on that atom, and where an atom has unlike bonds the one that breaks", "here": "0, (*Ge)(*Si)(*SiCl)SiCl, bond to *SiCl (a dimer bond)"}, {"series": "A molecule breaks one of a surface atom's bonds (the etchant: X₂; the proton's relay: none; the surface: Si(100)-(2×1), with one X on each dimer atom; the site: 1; the bond: to *SiX (a dimer bond); the atom's end groups: X; the atom's bonds to the solid: 3; the atom's replaced neighbours: 1 Ge)", "what_changes": "the halogen X", "here": "Cl"}], "method": {"slab": "The slab was cut from the bulk crystal, with 7 atomic layers and an H-capped back. The lowest 2 layers and their H are held. For this record DFT relaxed all but the 32 held atoms of the slab's 80 (GeSi₅₅H₁₆Cl₈), in a periodic cell of 10.87 by 10.87 Å at 90° (1.18 nm²) that is 27.5 Å high.", "dft": "Plane-wave PAW DFT, with a cutoff of 510 eV (around which the plane waves fade out), a 2×2 mesh of k-points shifted from Γ by 0.5 and 0.5 of a step, Gaussian smearing of 0.01 eV and a dipole correction. Each gas is one molecule in a box, at the same cutoff. Structures were converged on r²SCAN+rVV10's own forces, to 0.03 eV/Å unless a doubt says otherwise, by our optimiser, in which a learned potential only chooses the next point. Each energy is then a single point with a search for lower electronic states, magnetic ones included. The values in HSE06-D3(BJ), rev-vdW-DF2, RPBE and ωB97M-V are such single points on r²SCAN+rVV10's structures, and not those methods' own minima or saddles. RPBE has no dispersion term, so can put a state that dispersion binds, as it does a large adsorbed molecule, far too high.", "search": "Paths were searched with the potential PET-MAD (PET-MAD-S 1.6, learned from r²SCAN without spin), with D3(BJ) added. From 1 choice of reacting atoms it relaxed 96 poses with the bonds half made, tried to climb from 7 of them to saddles, and drove the bonds from 10 other starts, and found 10 paths, repeats included. One of the lowest paths was then tried in DFT. A path, or another reaction altogether, may exist. Beside those counts, a second search from 22 new starts, with another learned potential, offered DFT no further path. Paths that begin after some other reaction were refused. Products with no other broken bond were also sought from every side of the bond. A further try sought open lines along which to lead the etchant to the bond, but none looked promising in PET-MAD, so DFT followed none.", "zero_point_terms": "They are harmonic, from the vibrations of 10 atoms at and around the reacting bonds, with all the others held.", "warnings": "The optimiser's points go through the program's interface for dynamics, which can warn of a trajectory's energy whenever the search jumps to an unrelated structure. A real change of electronic state at a given structure shows against its single point, and is then listed as a doubt."}, "known_errors": ["Where 17 saddles from the same search were set against experiments, mostly for small molecules on silicon and metals, r²SCAN+rVV10's energy from the gas was off by 0.38 eV on average (70% of their mean size), and too low in 16. Against seven measured activation energies of eliminations from silanes, halodisilanes and germanes in the gas, r²SCAN+rVV10 with zero-point terms was off by 0.18 eV on average (8%), and missed our mark on the changes between like reactions (0.28 eV off, or about 100% of their mean size). On those molecules ωB97M-V (7%) and CCSD(T) (5%) met our marks. The highest step of one atom's removal didn't predict the measured activation energies of eight whole etches of Si and SiO₂, and missed our mark. Three of those, all by halogens or their atoms, had a stage for which no path to a stable product was found, and the other five were off by 0.8 eV on average (about 80%).", "In a random 44 steps with a whole barrier, a harder search from another seed moved that by a mean 0.04 eV (3%), and lowered no highest saddle by over 0.05 eV, but in two it found only a barrier 0.3 or 0.5 eV (5 or 48%) higher. Of eight with a partial or stray path, it lowered one by 1.05 eV (75% of those barriers' mean). Of 11 with no barrier, it gave a saddle in one. ", "Energies are electronic ones, extrapolated to no smearing, with no zero-point, thermal or entropy terms and no spin–orbit coupling. They hold for this slab and coverage, and the slab's size wasn't varied for this case."], "doubts": ["In this step both of the molecule's halves form new bonds. A step in which one atom is taken and the rest escapes as a radical wasn't searched, and may be easier."], "reacting_bonds": {"mechanism_searched": "The reacting Si atom gains Cl, and the Si atom from which it parts gains Cl.", "where_the_product's_search_began": "directly", "bonds_to_form": ["Si49–Cl81", "Si52–Cl82"], "bonds_to_break": ["Cl81–Cl82", "Si49–Si52"]}, "outcome": "No path for this step was found, so the barrier is unknown. The search ended thus: “The etchant had already reacted where the path began.” The product is the lowest that a separate search with the potential found, relaxed by DFT. But a freer search for the etchant's first reaction there, which has a record of its own, did find a path on which this bond parts.", "values": [{"quantity": "barrier", "definition": "No path was found.", "eV": null}, {"quantity": "adsorption energy", "definition": "The energy of the adsorbed complex less that of the reactants apart. It's negative where the gas binds, before it reacts. Only places near the reacting sites were searched.", "eV": {"r²SCAN+rVV10": -0.18, "HSE06-D3(BJ)": -0.19, "rev-vdW-DF2": -0.16, "RPBE": 0.13, "ωB97M-V": -0.17}, "agreement": "The slab's 4 methods with dispersion agree on the sign, and span 0.03 eV, or 17% of r²SCAN+rVV10's value. RPBE, without dispersion, has the opposite sign to r²SCAN+rVV10.", "zero_point_term_to_add_eV": {"r²SCAN+rVV10": 0.01}}, {"quantity": "reaction energy", "definition": "The energy of the surface after the step less that of the reactants apart. It's negative where the step releases energy.", "eV": {"r²SCAN+rVV10": -1.66, "HSE06-D3(BJ)": -1.58, "rev-vdW-DF2": -1.48, "RPBE": -0.01, "ωB97M-V": -1.85}, "agreement": "The slab's 4 methods with dispersion agree on the sign, and span 0.37 eV, or 22% of r²SCAN+rVV10's value.", "zero_point_term_to_add_eV": {"r²SCAN+rVV10": 0.05}}], "states": {"about": "All of these are r²SCAN+rVV10's, unless a key names another method. An atom's number is its place in the cell, and a bonded neighbour is any atom within about 1.3 times the sum of the covalent radii, which at a saddle can be a mere contact. Energies count from the surface before the step, with any arriving gas far away. Bader's charges are left out where their basins were doubtful, and on a slab with covalent bonds between like atoms, where their signs can mislead. Löwdin's are on another scale, and are too positive by the electrons that their orbitals miss, as their mean shows. A slab's gap and edges are those of the whole thin slab at its k-points, surface states and underside included, so they aren't the material's own. Those points omit Γ, so they can overstate even the slab's gap, and serve only to compare states. Where a molecule has no bound empty level, its LUMO is a state of its box. The dipole is the whole cell's, and is positive where its positive end is on top.", "in_order": [{"state": "the surface before the step", "is": "a minimum", "lengths_Å": {"Si49–Si52": 2.42}, "bonded_neighbours_Å": {"Si49": "Cl73 2.06, Si41 2.35, Si52 2.42, Ge48 2.39", "Si52": "Cl76 2.06, Si44 2.35, Si43 2.36, Si49 2.42"}, "loewdin_charges_e": {"Si49": 0.4, "Si52": 0.37, "mean of all atoms": 0.04}, "gap_eV": {"r²SCAN+rVV10": 1.5, "HSE06-D3(BJ)": 1.95}, "band_edges_from_the_vacuum_eV": {"r²SCAN+rVV10": {"highest_filled": -6.19, "lowest_empty": -4.69}, "HSE06-D3(BJ)": {"highest_filled": -6.53, "lowest_empty": -4.58}}, "dipole_e_Å": -0.65}, {"state": "the arriving gas", "is": "a molecule of Cl₂", "lengths_Å": {"Cl81–Cl82": 1.99}, "bonded_neighbours_Å": {"Cl81": "Cl82 1.99", "Cl82": "Cl81 1.99"}, "loewdin_charges_e": {"Cl81": 0.05, "Cl82": 0.05, "mean of all atoms": 0.05}, "homo_lumo_gap_eV": {"r²SCAN+rVV10": 3.47, "HSE06-D3(BJ)": 4.75}}, {"state": "the adsorbed complex", "is": "a minimum off the path, the lowest that was found with the gas whole, which may lie at another site", "energy_eV": -0.18, "lengths_Å": {"Cl81–Cl82": 2.0, "Cl81–Cl77": 3.18, "Cl81–Cl76": 3.58}, "bonded_neighbours_Å": {"Cl76": "Si52 2.06", "Cl77": "Si53 2.07", "Cl81": "Cl82 2.00", "Cl82": "Cl81 2.00"}, "loewdin_charges_e": {"Cl76": -0.19, "Cl77": -0.19, "Cl81": 0.04, "Cl82": 0.03, "mean of all atoms": 0.04}, "gap_eV": {"r²SCAN+rVV10": 1.5, "HSE06-D3(BJ)": 1.95}, "dipole_e_Å": -0.7}, {"state": "the surface after the step", "is": "a minimum", "energy_eV": -1.66, "lengths_Å": {"Si49–Cl81": 2.11, "Si52–Cl82": 2.12, "Cl81–Cl82": 2.94, "Si49–Si52": 3.67}, "bonded_neighbours_Å": {"Si49": "Cl73 2.03, Cl81 2.11, Si41 2.33, Ge48 2.45", "Si52": "Cl76 2.04, Cl82 2.12, Si43 2.33, Si44 2.41", "Cl81": "Si49 2.11", "Cl82": "Si52 2.12"}, "loewdin_charges_e": {"Si49": 0.65, "Si52": 0.63, "Cl81": -0.18, "Cl82": -0.19, "mean of all atoms": 0.04}, "gap_eV": {"r²SCAN+rVV10": 1.6, "HSE06-D3(BJ)": 2.05}, "band_edges_from_the_vacuum_eV": {"r²SCAN+rVV10": {"highest_filled": -6.15, "lowest_empty": -4.55}, "HSE06-D3(BJ)": {"highest_filled": -6.48, "lowest_empty": -4.44}}, "dipole_e_Å": -0.62}]}, "structures": {"about": "Positions in Å of the reacting groups and the atoms that hold them, with the vacuum along +z. The minima and saddles are r²SCAN+rVV10's. The slab is periodic in its plane, so two bonded atoms may be printed a cell apart.", "the surface before the step": "Si41 4.15 6.73 13.73; Si43 4.01 1.42 13.73; Si44 6.73 4.14 13.72; Ge48 1.41 4.02 13.76; Si49 3.26 4.94 14.97; Si52 4.94 3.22 14.94; Cl73 2.77 5.43 16.91; Cl76 5.45 2.70 16.87", "the surface after the step": "Si41 4.12 6.95 13.67; Si43 4.05 1.20 13.68; Si44 6.57 4.17 13.81; Ge48 1.58 4.00 13.84; Si49 2.98 5.54 15.13; Si52 5.22 2.64 15.09; Cl73 1.50 6.16 16.39; Cl76 6.74 2.12 16.35; Cl81 4.59 5.46 16.49; Cl82 3.62 2.68 16.48"}, "run_times": ["r²SCAN+rVV10 relaxation, with the learned potential PET-MAD choosing the steps, 10 runs (80 to 82 atoms): 36 to 130 s each on 16 vCPUs (AMD EPYC, Intel Xeon).", "r²SCAN+rVV10 single point, with a search for lower electronic states, 13 runs (80 to 82 atoms): 56 to 132 s each on 16 vCPUs (AMD EPYC, Intel Xeon).", "search for the step's paths with the learned potential PET-MAD and D3(BJ), 2 runs (82 atoms): 653 to 1,247 s each on 16 vCPUs (AMD EPYC, Intel Xeon).", "starts for a second search with the learned potential PET-MAD and D3(BJ), 2 runs (82 atoms): 136 to 226 s each on 8 vCPUs (Intel Xeon).", "searches for saddles and their ends with a learned potential, and not DFT, 2 runs (82 atoms): 209 to 324 s each on one shared H100.", "r²SCAN+rVV10 relaxation of a molecule in the DFT code, with the learned potential PET-MAD choosing the steps (2 atoms): 10 s on 8 vCPUs (AMD EPYC).", "r²SCAN+rVV10 single point of a molecule in the DFT code, with a search for lower electronic states (2 atoms): 13 s on 8 vCPUs (AMD EPYC).", "r²SCAN+rVV10 search for saddles and their ends in the DFT code, with the learned potential PET-MAD choosing the steps, 2 runs (82 atoms): 565 to 1,950 s each on 16 vCPUs (AMD EPYC).", "search for the lowest product with the learned potential PET-MAD and D3(BJ) (82 atoms): 136 s on 16 vCPUs (AMD EPYC).", "rev-vdW-DF2 single point of a molecule in the DFT code, with a search for lower electronic states (2 atoms): 9 s on 8 vCPUs (AMD EPYC).", "RPBE single point of a molecule in the DFT code, with a search for lower electronic states (2 atoms): 5 s on 8 vCPUs (AMD EPYC).", "HSE06-D3(BJ) single point of a molecule in the DFT code, with a search for lower electronic states (2 atoms): 9 s on 8 vCPUs (AMD EPYC).", "ωB97M-V single point of a molecule in the DFT code, with a search for lower electronic states (2 atoms): 19 s on 8 vCPUs (AMD EPYC).", "rev-vdW-DF2 single point, with a search for lower electronic states, 3 runs (80 to 82 atoms): 40 to 55 s each on 16 vCPUs (AMD EPYC).", "RPBE single point, with a search for lower electronic states, 3 runs (80 to 82 atoms): 34 to 51 s each on 16 vCPUs (AMD EPYC, Intel Xeon).", "HSE06-D3(BJ) single point, with a search for lower electronic states (80 atoms): 14 s on one H100.", "ωB97M-V single point, with a search for lower electronic states, 3 runs (80 to 82 atoms): 32 s each on one H200.", "HSE06-D3(BJ) single point, with a search for lower electronic states, 2 runs (82 atoms): 14 to 15 s each on one H200.", "r²SCAN+rVV10 force constants by finite differences in the DFT code, 7 runs (80 to 82 atoms): 245 to 706 s each on 16 vCPUs (AMD EPYC, Intel Xeon).", "r²SCAN+rVV10 force constants by finite differences in the DFT code (2 atoms): 23 s on 8 vCPUs (AMD EPYC).", "rev-vdW-DF2 single points on 3 structures in the DFT code, with a search for lower electronic states (82 atoms): 137 s on 16 vCPUs (AMD EPYC).", "RPBE single points on 3 structures in the DFT code, with a search for lower electronic states (82 atoms): 98 s on 16 vCPUs (AMD EPYC).", "HSE06-D3(BJ) single points on 3 structures in the DFT code, with a search for lower electronic states (82 atoms): 39 s on one H200.", "single points of a molecule or a capped cluster in HSE06-D3(BJ), ωB97M-V, r²SCAN+rVV10, in a triple-zeta basis, in the DFT code, 5 runs (2 to 25 atoms): 3 to 75 s each on 8 vCPUs (AMD EPYC, Intel Xeon).", "search for open lines to the bond with the learned potential PET-MAD and D3(BJ) (82 atoms): 404 s on 16 vCPUs (AMD EPYC).", "search for an intact product with the learned potential PET-MAD and D3(BJ) (82 atoms): 353 s on 16 vCPUs (AMD EPYC)."]}